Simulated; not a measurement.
{"formula": "Ba4Nb4O11", "space_group": "Cmmm", "property": "Bader charges", "method": {"name": "r²SCAN, with Bader's analysis of the density", "program": "our DFT code", "known_error": "In our tests on over 100 crystals, our DFT code's and VASP's mean charges of an element differed by 0.01 e in the median, and by about 0.3 e at most, in perchlorates, where our DFT code's match a calculation with all the electrons."}, "notes": ["Sites are numbered by element in the order of the structure's list, and are given only where an element's atoms differ by 0.05 e or more.", "A Bader charge is not an oxidation state: in a salt it's usually smaller, and in an alloy it also counts how the atoms share the space.", "Our own script averages the atoms' charges, and gives any maximum of the density on a bond between two like atoms of a non-metal or metalloid to those atoms.", "Electrons between the atoms, as in an electride, count as an atom's unless the density has a maximum there.", "The remaining notes are on the crystal's structure and ground state.", "Without a U, r²SCAN can turn an insulating oxide or halide with moments into a metal.", "r²SCAN can give a metal moments that are too large, or that the real one lacks, and can choose the wrong order."], "caution": "The crystal's structure or ground state is in some doubt; see the notes after the results.", "values": {"mean_charges_e": {"Ba": 1.5, "Nb": 2.18, "O": -1.34}, "charges_of_unlike_sites_e": {"Nb1": 2.46, "Nb2": 1.9}, "mean_basin_volumes_Å3": {"Ba": 21.9, "Nb": 12.4, "O": 12.6}}, "structure": {"cell": {"a": 8.184, "b": 8.239, "c": 8.186}, "sites": [["Ba", "8o", 0.2508, 0, 0.2497], ["Nb", "4i", 0, 0.2503, 0], ["Nb", "4j", 0, 0.2506, 0.5], ["O", "2a", 0, 0, 0], ["O", "2b", 0.5, 0, 0], ["O", "2c", 0.5, 0, 0.5], ["O", "4e", 0.25, 0.25, 0], ["O", "4f", 0.25, 0.25, 0.5], ["O", "8n", 0, 0.2467, 0.2512]], "relaxed_in": "r²SCAN", "starting_structure": "a calculated one from the Open Quantum Materials Database"}, "ground_state": {"method": "r²SCAN", "program": "our DFT code", "energy_above_hull_meV_per_atom": 93, "magnetic_order": "antiferromagnetic", "kind_of_order_is_decided_in_this_method": false}, "notes_on_the_results": {"notes": ["The remaining notes are on the crystal's structure and ground state.", "The magnetic order is undecided, since the lowest states are too close to rank with confidence."]}, "run_times": {"this_property": ["Our DFT code, r²SCAN single point with Bader charges (38 atoms, 200 k-points, spin-polarised): 2.7 min on 16 vCPUs (AMD EPYC)."]}}